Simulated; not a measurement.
{"formula": "Cu6MnTaSe8", "space_group": "F-43m", "property": "magnetic ground state among collinear orders", "method": {"name": "r²SCAN", "program": "dft", "known_error": "On insulators without a U in our tests, it told rightly whether a magnet has a net moment or is an antiferromagnet in 124 of 135, missed measured ordered moments by 0.4 μB on average, and gave an order to 9 of 22 that really have none. Its competing phases and elements may have used one too. Put on one zero, their energies agreed within 0.13 meV per atom in nine of ten, but about one magnetic run in fifty ended in another state."}, "notes": ["The moments are spins alone, and a site's is that within a sphere whose radius is about 0.4 of its atom's shortest bond.", "A label such as Se1 counts that element's sites, in the structure's order.", "The values with spin–orbit coupling rest on a further run, with no atom moved and the spins started along c. All the others leave it out."], "caution": "Some of these results are doubtful; see the notes after them.", "values": {"magnetic_order": "antiferromagnetic", "kind_of_order_is_decided_in_this_method": true, "net_moment_μB_per_formula_unit": 0.0, "site_moments_μB": {"Cu": [0.06, -0.06], "Mn": [2.92, -2.92], "Se1": [0.09, -0.09]}, "with_spin_orbit": {"sizes_of_spin_moments_μB": {"Mn": 2.92}}, "without_it_on_the_same_k_points": {"sizes_of_spin_moments_μB": {"Mn": 2.92}}, "list_of_orders": [{"order": "the ground state's order (spins opposed in 2/3 of the Mn–Mn pairs at 7.98 Å)", "energy_meV_per_magnetic_atom": -28}, {"order": "spins opposed in half of the Mn–Mn pairs at 7.98 Å", "energy_meV_per_magnetic_atom": -21}, {"order": "parallel spins", "energy_meV_per_magnetic_atom": 0}, {"order": "no moments", "energy_meV_per_magnetic_atom": 1308}]}, "structure": {"cell": {"a": 11.28}, "sites": [["Cu", "24f", 0.2487, 0, 0], ["Mn", "4a", 0, 0, 0], ["Ta", "4b", 0.5, 0.5, 0.5], ["Se", "16e", 0.1201, 0.1201, 0.1201], ["Se", "16e", 0.625, 0.625, 0.625]], "relaxed_in": "r²SCAN", "starting_structure": "a calculated one, made by putting other elements into a structure from the Materials Project or the Crystallography Open Database and relaxing it with the learned potential PET-OMat"}, "ground_state": {"method": "r²SCAN", "program": "dft", "energy_above_hull_meV_per_atom": 18}, "notes_on_the_results": {"notes": ["By their coarse meshes of k-points, the list's energies can be several meV off.", "Spins are opposed in 2/3 of the Mn–Mn pairs at 7.98 Å and in none at 11.28 Å. The spins form alternating (100) layers, 5.6 Å apart. With its spins parallel, the net moment is 2.00 μB per formula unit, which counts the spin outside the spheres too.", "This is the lowest state found from four collinear starts. The list's distances and energies, per Mn, are from rougher runs with fewer k-points, on the structure relaxed from parallel spins. With the two compared states relaxed and with the full k-points, this state lies 30 meV per Mn below parallel spins.", "The ground state's band edges weren't searched for again with spin–orbit coupling, so its gap with that may be too wide.", "Calculated moments can open a gap as narrow as this crystal's in one that is really a metal, as r²SCAN's do in TaSe₂, though a real gap may also be wider."]}}